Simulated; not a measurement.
{"formula": "CaTiO3", "space_group": "Imma", "property": "Bader charges", "method": {"name": "r²SCAN, with Bader's analysis of the density", "program": "our DFT code", "known_error": "In our tests on over 100 crystals, our DFT code's and VASP's mean charges of an element differed by 0.01 e in the median, and by about 0.3 e at most, in perchlorates, where our DFT code's match a calculation with all the electrons."}, "notes": ["A Bader charge is not an oxidation state: in a salt it's usually smaller, and in an alloy it also counts how the atoms share the space.", "Our own script averages the atoms' charges, and gives any maximum of the density on a bond between two like atoms of a non-metal or metalloid to those atoms.", "The remaining notes are on the crystal's structure and ground state.", "The gap in r²SCAN is typically 20 to 30% too narrow, by our tests."], "values": {"mean_charges_e": {"Ca": 1.61, "Ti": 2.34, "O": -1.32}, "mean_basin_volumes_Å3": {"Ca": 11.5, "Ti": 6.7, "O": 12.6}}, "structure": {"cell": {"a": 5.422, "b": 7.601, "c": 5.431}, "sites": [["Ca", "4e", 0, 0.25, 0.4881], ["Ti", "4a", 0, 0, 0], ["O", "4e", 0, 0.25, 0.9159], ["O", "8g", 0.25, 0.0456, 0.25]], "relaxed_in": "r²SCAN", "starting_structure": "a calculated one from the Materials Project"}, "ground_state": {"method": "r²SCAN", "program": "our DFT code", "energy_above_hull_meV_per_atom": 12, "magnetic_order": "none"}, "notes_on_the_results": {"notes": ["The remaining notes are on the crystal's structure and ground state.", "The crystal lies 12 meV per atom above another structure of this formula, a measured one (COD 1567488) in space group Pnma."]}, "run_times": {"this_property": ["Our DFT code, r²SCAN single point with Bader charges (10 atoms, 7×7×7 k-mesh): 15 s on 4 vCPUs (AMD EPYC)."]}}